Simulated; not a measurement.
{"formula": "CeFeSiN", "space_group": "P4/nmm", "property": "relaxed structure and formation energy", "method": {"name": "r²SCAN", "program": "dft", "known_error": "On magnetic metals in our tests, it missed measured formation enthalpies by 0.08 eV per atom and volumes by 2% on average. Its competing phases and elements may have used any of our builds. Put on one zero, their energies agreed within 0.13 meV per atom in nine of ten, but about one magnetic run in fifty ended in another state."}, "notes": ["A learned potential took the relaxation's first steps, and DFT finished it. No distortion of lower symmetry was looked for, except any that an order of spins or orbitals brings, so the crystal may be unstable against one.", "The hull is built from a list of measured and predicted phases of these elements, in the same method. Most of those were relaxed by a learned potential and then loosely by DFT, which in a few left the potential's cell as it was.", "In our tests the cohesive energies of 22 transition metals missed by 0.4 eV per atom on average, and a compound carries its elements' errors in proportion.", "The states at the Fermi level are averaged over about 0.1 eV.", "Our list of phases has no other structure of this formula, so none was compared.", "r²SCAN leaves the 4f electron of trivalent Ce at the Fermi level, which can make an insulator a metal. A partly filled 4f shell has several states in r²SCAN, and a calculation can end in one that is up to 0.1 eV per atom above the lowest.", "r²SCAN can give a metal moments that are too large, or that the real one lacks, and can choose the wrong order.", "The moment on Ce is the spin alone, without the orbital moment, which opposes the spin and is usually larger."], "structure": {"origin_choice": 2, "cell": {"a": 3.734, "c": 8.538}, "sites": [["Ce", "2c", 0.25, 0.25, 0.3461], ["Fe", "2a", 0.75, 0.25, 0], ["Si", "2c", 0.25, 0.25, 0.8362], ["N", "2c", 0.25, 0.25, 0.6281]], "relaxed_in": "r²SCAN", "before_relaxation": {"source": "a calculated one from the Alexandria database", "space_group": "P4/nmm", "origin_choice": 2, "cell": {"a": 3.759, "c": 8.185}, "sites": [["Ce", "2c", 0.25, 0.25, 0.339], ["Fe", "2a", 0.75, 0.25, 0], ["Si", "2c", 0.25, 0.25, 0.8446], ["N", "2c", 0.25, 0.25, 0.6254]]}}, "values": {"formation_energy_eV_per_atom": -1.038, "energy_above_hull_meV_per_atom": 0, "cohesive_energy_eV_per_atom": 5.56, "band_gap_eV": 0.0, "states_at_fermi_level_per_eV_per_atom": 0.72, "unenhanced_sommerfeld_coefficient_mJ_per_K2_per_mol_of_atoms": 1.69, "density_g_per_cm3": 6.64, "volume_Å3_per_atom": 14.88, "magnetic_order": "ferromagnetic", "kind_of_order_is_decided_in_this_method": true, "net_moment_μB_per_formula_unit": 2.9, "dimensions_of_bonding": 3, "is_polar": false, "nearest_neighbours_Å": {"Si–N": 1.78, "Fe–Si": 2.33, "Ce–N": 2.41}, "neighbours": {"Ce": "5 N (1 at 2.41 and 4 at 2.65 Å), 4 Si at 3.07 Å, 4 Fe at 3.50 Å and 8 Ce at 3.73 Å", "Fe": "4 Si at 2.33 Å and 4 Fe at 2.64 Å", "Si": "1 N at 1.78 Å, 4 Fe at 2.33 Å and 4 Ce at 3.07 Å", "N": "1 Si at 1.78 Å and 5 Ce (1 at 2.41 and 4 at 2.65 Å) [NSiCe₅ octahedron, uneven bonds, angles 85 to 95°]"}, "shortest_distances_of_other_pairs_Å": {"Si–Si": 3.73}, "lowest_mixture_of_other_formulas": [{"formula": "CeFe2Si2", "space_group": "I4/mmm", "share_of_atoms": 0.4, "formation_energy_eV_per_atom": -0.51, "structure_is_from": "our own calculations"}, {"formula": "CeN", "space_group": "Fm-3m", "share_of_atoms": 0.28, "formation_energy_eV_per_atom": -1.7, "structure_is_from": "the Materials Project"}, {"formula": "Ce3Si6N11", "space_group": "P4bm", "share_of_atoms": 0.2, "formation_energy_eV_per_atom": -1.502, "structure_is_from": "the Materials Project"}, {"formula": "Fe3Si", "space_group": "Pm-3n", "share_of_atoms": 0.12, "formation_energy_eV_per_atom": -0.217, "structure_is_from": "our own calculations"}], "energy_above_that_mixture_meV_per_atom": -32}, "notes_on_the_results": {"notes": ["Through its 5 N, Ce shares edges with 8 Ce, and corners with 4 Ce (Ce–N–Ce 170°). That count leaves out Fe and Si.", "The formation energy is relative to fcc Ce, ferromagnetic bcc Fe, diamond Si and N₂ molecules.", "The Fe₃Si in the mixture lies 15 meV per atom below a measured form, which is in space group Fm-3m (COD 9015475).", "The relaxed crystal is itself among the listed phases, one from Alexandria."]}, "run_times": {"relaxation_and_ground_state": ["The learned potential PET-OMat, first guess at the structure, which DFT may not use (8 atoms): 11 s on 4 vCPUs (AMD EPYC).", "r²SCAN single point, 6 runs: from 11 s (8 atoms, 256 k-points, light settings) to 46 s (8 atoms, 784 k-points, spin-polarised) on 4 vCPUs (Intel Xeon), summing to 2.5 min.", "r²SCAN single point, 8 runs (spin-polarised): from 6 s (16 atoms, 128 k-points, light settings) to 43 s (32 atoms, 196 k-points) on 16 vCPUs, summing to 2.4 min.", "r²SCAN relaxation, 4 runs (spin-polarised): from 9 s (8 atoms, 294 k-points, 4 steps) to 39 s (16 atoms, 150 k-points, 8 steps) on 16 vCPUs, summing to 79 s.", "r²SCAN relaxation, 2 runs (8 atoms): 13 s (384 k-points, 2 steps) and 28 s (294 k-points, 6 steps) on 4 vCPUs (Intel Xeon).", "r²SCAN relaxation (8 atoms, 294 k-points, spin-polarised, 5 steps): 33 s on 16 vCPUs (Intel Xeon).", "r²SCAN single point, 8 runs (spin-polarised): from 45 s (8 atoms, 256 k-points, light settings) to 2.9 min (8 atoms, 784 k-points) on 4 vCPUs (Intel Xeon), summing to 12 min.", "r²SCAN single point, 3 runs (spin-polarised, light settings): from 29 s (16 atoms, 128 k-points) to 2.1 min (32 atoms, 98 k-points) on 16 vCPUs (Intel Xeon), summing to 3.4 min.", "r²SCAN single point with band energies (8 atoms, 784 k-points, bands at 186 k-points, spin-polarised): 63 s on 16 vCPUs (Intel Xeon).", "Together these used 3.4 vCPU-hours."]}}